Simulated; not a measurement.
{"formula": "LaCeO2Te", "space_group": "I4mm", "property": "Bader charges", "method": {"name": "r²SCAN, with Bader's analysis of the density", "program": "our DFT code", "known_error": "In our tests on over 100 crystals, our DFT code's and VASP's mean charges of an element differed by 0.01 e in the median, and by about 0.3 e at most, in perchlorates, where our DFT code's match a calculation with all the electrons."}, "notes": ["A Bader charge is not an oxidation state: in a salt it's usually smaller, and in an alloy it also counts how the atoms share the space.", "Our own script averages the atoms' charges, and gives any maximum of the density on a bond between two like atoms of a non-metal or metalloid to those atoms.", "The values leave out spin–orbit coupling.", "The remaining notes are on the crystal's structure and ground state.", "r²SCAN leaves the 4f electron of trivalent Ce at the Fermi level, which can make an insulator a metal. A partly filled 4f shell has several states in r²SCAN, and a calculation can end in one that is up to 0.1 eV per atom above the lowest.", "Beside the open 4f shell of trivalent Ce, Eu or Yb, the gap in r²SCAN usually opens at the 4f levels, and was 4 to 8 times too narrow in our tests on five oxides.", "r²SCAN can choose the wrong magnetic order, or give one to a crystal that really has none."], "caution": "The crystal's structure or ground state is in some doubt; see the notes after the results.", "values": {"mean_charges_e": {"La": 2.01, "Ce": 1.99, "O": -1.35, "Te": -1.31}, "mean_basin_volumes_Å3": {"La": 20.2, "Ce": 19.7, "O": 13.6, "Te": 43.0}}, "structure": {"cell": {"a": 4.105, "c": 13.071}, "sites": [["La", "2a", 0, 0, 0], ["Ce", "2a", 0, 0, 0.3177], ["O", "4b", 0, 0.5, 0.4069], ["Te", "2a", 0, 0, 0.6591]], "relaxed_in": "r²SCAN", "starting_structure": "a calculated one from the Open Quantum Materials Database"}, "ground_state": {"method": "r²SCAN", "program": "our DFT code", "energy_above_hull_meV_per_atom": 1, "magnetic_order": "ferromagnetic", "kind_of_order_is_decided_in_this_method": false}, "notes_on_the_results": {"notes": ["The remaining notes are on the crystal's structure and ground state.", "The magnetic order is undecided, since an order that lay near or below parallel spins in rougher runs has no final run on this structure.", "A distortion to a lower symmetry strains the crystal by up to 0.3% and shifts atoms by up to 0.03 Å, which is averaged out in the structure that is given."]}, "run_times": {"this_property": ["Our DFT code, r²SCAN single point with Bader charges (10 atoms, 200 k-points, spin-polarised): 61 s on 16 vCPUs (AMD EPYC)."]}}